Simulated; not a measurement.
{"formula": "MgTiPdAu", "space_group": "F-43m", "property": "relaxed structure and formation energy", "method": {"name": "r²SCAN", "program": "our DFT code", "known_error": "On alloys and other crystals with few anions or none in our tests, it missed measured formation enthalpies by 0.05 eV per atom and volumes by 1.5% on average. Its competing phases and elements may have used any of our builds. Put on one zero, their energies agreed within 0.13 meV per atom in nine of ten, but about one magnetic run in fifty ended in another state."}, "notes": ["A learned potential took the relaxation's first steps, and DFT finished it. No distortion of lower symmetry was looked for, except any that an order of spins or orbitals brings, so the crystal may be unstable against one.", "The values with spin–orbit coupling rest on a further run, with no atom moved. All the others leave it out. In our tests on six compounds, our DFT code and VASP differed by 0.01 eV per atom on average in the coupling's effect on the formation energy.", "The hull is built from a list of measured and predicted phases of these elements, in the same method. Most of those were relaxed by a learned potential and then loosely by DFT, which in a few left the potential's cell as it was.", "In our tests the cohesive energies of 22 transition metals missed by 0.4 eV per atom on average, and a compound carries its elements' errors in proportion.", "The states at the Fermi level are averaged over about 0.1 eV.", "Our list of phases has no other structure of this formula, so none was compared."], "structure": {"cell": {"a": 6.398}, "sites": [["Mg", "4a", 0, 0, 0], ["Ti", "4b", 0.5, 0.5, 0.5], ["Pd", "4c", 0.25, 0.25, 0.25], ["Au", "4d", 0.75, 0.75, 0.75]], "relaxed_in": "r²SCAN", "before_relaxation": {"source": "a calculated one from the Alexandria database", "space_group": "F-43m", "cell": {"a": 6.445}, "sites": [["Mg", "4a", 0, 0, 0], ["Ti", "4b", 0.5, 0.5, 0.5], ["Pd", "4c", 0.25, 0.25, 0.25], ["Au", "4d", 0.75, 0.75, 0.75]]}}, "values": {"formation_energy_eV_per_atom": -0.551, "energy_above_hull_meV_per_atom": 54, "cohesive_energy_eV_per_atom": 4.03, "band_gap_eV": 0.0, "states_at_fermi_level_per_eV_per_atom": 0.76, "unenhanced_sommerfeld_coefficient_mJ_per_K2_per_mol_of_atoms": 1.79, "density_g_per_cm3": 9.52, "volume_Å3_per_atom": 16.37, "magnetic_order": "none", "formation_energy_with_spin_orbit_eV_per_atom": -0.569, "band_gap_with_spin_orbit_eV": 0.0, "states_at_fermi_level_with_spin_orbit_per_eV_per_atom": 0.76, "dimensions_of_bonding": 3, "is_polar": false, "nearest_neighbours_Å": {"Mg–Pd": 2.77, "Ti–Au": 2.77, "Ti–Pd": 2.77}, "neighbours": {"Mg": "4 Pd at 2.77 Å, 4 Au at 2.77 Å and 6 Ti at 3.20 Å", "Ti": "4 Pd at 2.77 Å, 4 Au at 2.77 Å and 6 Mg at 3.20 Å", "Pd": "4 Ti at 2.77 Å, 4 Mg at 2.77 Å and 6 Au at 3.20 Å", "Au": "4 Ti at 2.77 Å, 4 Mg at 2.77 Å and 6 Pd at 3.20 Å"}, "lowest_mixture_of_other_formulas": [{"formula": "Mg2PdAu", "space_group": "Fm-3m", "share_of_atoms": 0.4, "formation_energy_eV_per_atom": -0.668, "structure_is_from": "the Materials Project"}, {"formula": "TiPdAu", "space_group": "I4mm", "share_of_atoms": 0.3, "formation_energy_eV_per_atom": -0.63, "structure_is_from": "Alexandria"}, {"formula": "Ti3Au", "space_group": "Pm-3n", "share_of_atoms": 0.2, "formation_energy_eV_per_atom": -0.387, "structure_is_from": "the Materials Project"}, {"formula": "MgPd", "space_group": "Pm-3m", "share_of_atoms": 0.1, "formation_energy_eV_per_atom": -0.717, "structure_is_from": "the Materials Project"}], "energy_above_that_mixture_meV_per_atom": 54}, "notes_on_the_results": {"notes": ["The formation energy is relative to hcp Mg, ω-Ti (lower in r²SCAN than its usual form), fcc Pd (ferromagnetic in r²SCAN, unlike the real metal; the moments lower that metal by about 10 meV per Pd atom) and fcc Au.", "No lower state came from starting with parallel or opposed spins."]}, "run_times": {"relaxation_and_ground_state": ["The learned potential PET-MAD, first guess at the structure, which DFT may not use (4 atoms): 11 s on 4 vCPUs (AMD EPYC).", "Our DFT code, r²SCAN single point, 7 runs: from 7 s (4 atoms, 5×5×5 k-mesh, spin-polarised) to 29 s (8 atoms, 256 k-points, spin-polarised, light settings) on 4 vCPUs (Intel Xeon), summing to 1.8 min.", "Our DFT code, r²SCAN relaxation, 2 runs (4 atoms): 11 s (8×8×8 k-mesh, 5 steps) and 20 s (15×15×15 k-mesh, 3 steps) on 4 vCPUs (Intel Xeon).", "Our DFT code, r²SCAN single point with band energies (4 atoms, 9×9×9 k-mesh, bands at 132 k-points): 15 s on 4 vCPUs (Intel Xeon).", "Our DFT code, r²SCAN single point with density of states (4 atoms, 13×13×13 k-mesh): 18 s on 4 vCPUs (Intel Xeon).", "Our DFT code, r²SCAN+SOC single point with density of states (4 atoms, 13×13×13 k-mesh): 12 s on 16 vCPUs (Intel Xeon).", "Together these used 15 vCPU-minutes."]}}